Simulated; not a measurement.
{"formula": "Ca2YSc", "space_group": "P4mm", "property": "relaxed structure and formation energy", "method": {"name": "r²SCAN", "program": "dft", "known_error": "On alloys and other crystals with few anions or none in our tests, it missed measured formation enthalpies by 0.05 eV per atom and volumes by 1.5% on average. Its competing phases and elements may have used any of our builds. Put on one zero, their energies agreed within 0.13 meV per atom in nine of ten, but about one magnetic run in fifty ended in another state."}, "notes": ["A learned potential took the relaxation's first steps, and DFT finished it. No distortion of lower symmetry was looked for, except any that an order of spins or orbitals brings, so the crystal may be unstable against one.", "The hull is built from a list of measured and predicted phases of these elements, in the same method. Most of those were relaxed by a learned potential and then loosely by DFT, which in a few left the potential's cell as it was.", "In our tests the cohesive energies of 22 transition metals missed by 0.4 eV per atom on average, and a compound carries its elements' errors in proportion.", "The states at the Fermi level are averaged over about 0.1 eV.", "A label such as Ca1 counts that element's sites, in the structure's order.", "Our list of phases has no other structure of this formula, so none was compared.", "r²SCAN can give a metal moments that are too large, or that the real one lacks, and can choose the wrong order."], "structure": {"cell": {"a": 3.779, "c": 9.902}, "sites": [["Ca", "1a", 0, 0, 0], ["Ca", "1b", 0.5, 0.5, 0.2961], ["Y", "1a", 0, 0, 0.5686], ["Sc", "1b", 0.5, 0.5, 0.7641]], "relaxed_in": "r²SCAN", "before_relaxation": {"source": "a calculated one from the Alexandria database", "space_group": "P4mm", "cell": {"a": 3.707, "c": 10.001}, "sites": [["Ca", "1a", 0, 0, 0], ["Ca", "1b", 0.5, 0.5, 0.293], ["Y", "1a", 0, 0, 0.5622], ["Sc", "1b", 0.5, 0.5, 0.7616]]}}, "values": {"formation_energy_eV_per_atom": 0.104, "energy_above_hull_meV_per_atom": 104, "cohesive_energy_eV_per_atom": 2.97, "band_gap_eV": 0.0, "states_at_fermi_level_per_eV_per_atom": 0.95, "unenhanced_sommerfeld_coefficient_mJ_per_K2_per_mol_of_atoms": 2.24, "density_g_per_cm3": 2.51, "volume_Å3_per_atom": 35.35, "magnetic_order": "ferromagnetic", "kind_of_order_is_decided_in_this_method": true, "net_moment_μB_per_formula_unit": 0.83, "dimensions_of_bonding": 3, "is_polar": true, "nearest_neighbours_Å": {"Y–Sc": 3.3, "Ca–Sc": 3.55, "Ca–Ca": 3.78}, "neighbours": {"Ca1": "4 Sc at 3.55 Å and 8 Ca (4 at 3.78 and 4 at 3.97 Å)", "Ca2": "8 Ca (4 at 3.78 and 4 at 3.97 Å) and 4 Y at 3.80 Å [cuboctahedron]", "Y": "4 Sc at 3.30 Å, 4 Y at 3.78 Å and 4 Ca at 3.80 Å", "Sc": "4 Y at 3.30 Å, 4 Ca at 3.55 Å and 4 Sc at 3.78 Å [distorted cuboctahedron]"}, "lowest_mixture_of_other_formulas": [{"formula": "Ca", "share_of_atoms": 0.5}, {"formula": "Sc", "share_of_atoms": 0.25}, {"formula": "Y", "share_of_atoms": 0.25}], "energy_above_that_mixture_meV_per_atom": 104}, "notes_on_the_results": {"notes": ["The formation energy is relative to fcc Ca, hcp Y (ferromagnetic in r²SCAN, unlike the real metal; the moments lower that metal by about 40 meV per Y atom) and hcp Sc (ferromagnetic in r²SCAN, unlike the real metal; the moments lower that metal by about 40 meV per Sc atom)."]}, "run_times": {"relaxation_and_ground_state": ["The learned potential PET-MAD, first guess at the structure, which DFT may not use (4 atoms): 10 s on 4 vCPUs (AMD EPYC).", "r²SCAN single point, 8 runs: from 19 s (4 atoms, 256 k-points, light settings) to 55 s (8 atoms, 128 k-points, spin-polarised, light settings) on 4 vCPUs (Intel Xeon), summing to 4.8 min.", "r²SCAN single point, 2 runs (spin-polarised, light settings): 17 s (8 atoms, 128 k-points) and 79 s (16 atoms, 64 k-points) on 16 vCPUs (Intel Xeon).", "r²SCAN relaxation (4 atoms, 256 k-points, spin-polarised, 7 steps): 2.4 min on 4 vCPUs (Intel Xeon).", "r²SCAN relaxation, 3 runs (spin-polarised): from 27 s (8 atoms, 128 k-points, 6 steps) to 6.1 min (8 atoms, 784 k-points, 11 steps) on 16 vCPUs, summing to 7.7 min.", "r²SCAN single point with band energies (4 atoms, 1,568 k-points, bands at 160 k-points, spin-polarised): 54 s on 16 vCPUs (Intel Xeon).", "Together these used 3.2 vCPU-hours."]}}